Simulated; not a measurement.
{"material": "amorphous Zr₇₅Ti₁₈Si₇", "nominal_atomic_percent": {"Si": 7.0, "Ti": 18.0, "Zr": 75.0}, "how_its_cells_were_made": "The learned potential PET-MAD-S 1.6 cooled 6 melts of about 100 atoms (starting temperature 2200 to 2500 K) at 25 to 76 K/ps, with its pressure corrected to DFT's, to 45% of their starting temperature, and then to 300 K in a few ps. VASP, in r²SCAN at one k-point, without spin, then relaxed each glass's atoms and volume at 0 K. So fast a quench leaves more disorder than a real glass has, and the composition may really crystallise or unmix.", "cells": 6, "density": {"method": "The volume that VASP's r²SCAN gave after the learned potential's quench.", "known_error": "Against 31 measured amorphous metals it was 3% high on average, and its root-mean-square error in a change was 9%.", "g_per_cm3": 6.1}, "resistivity": {"method": "Calculated by the Kubo–Greenwood formula, in r²SCAN without spin, by our plane-wave PAW DFT code, at 500 eV on a shifted 3×3×3 mesh. The formula's delta function is broadened to a half-width of 0.1 eV at 1/e of its height. The cells' conductivities are averaged over the axes and then over the cells. The structure is VASP's relaxed one, with no thermal motion, so the temperature enters only by the Fermi function. Spin–orbit coupling, localisation beyond the cell, and a real sample's impurities, voids and surfaces are left out.", "known_error": "It narrowly missed our bar on 93 measured amorphous metals with under 40% of Mn, Fe and Co. It was about 10% low on average, and the root-mean-square error of the logarithm was 26% (32% among films), against 53% for one constant. By a split made afterwards, the 71 that are based on transition metals give 21% against 28%, with 83% of clearly different pairs in the right order, where our bar is 85%. All ten that measure over 300 µΩ cm came out at 0.4 to 0.7 of that. Only one of the 93 held nitrogen, and none was a boride or phosphide of an early transition metal.", "numerical_tests": "In tests on other cells, a 4×4×4 mesh moved seven resistivities by −2 to +7%. In PBEsol, 200 atoms moved three glasses' by about 1%, and raised a better conductor's by 19%. Our own sum on VASP's matrix elements agreed within 3% in three cells, in r²SCAN and PBEsol.", "cautions": ["Some of these results are doubtful; see the notes after them."], "at_300_k_microohm_cm": 163.0, "its_standard_error_over_the_cells": 2.0, "by_cell_microohm_cm": {"1": 165.0, "2": 165.0, "3": 153.0, "4": 164.0, "5": 162.0, "6": 169.0}, "at_other_broadenings_microohm_cm": {"0.05 eV": 167.0, "0.2 eV": 156.0, "0.4 eV": 149.0}, "notes_on_the_results": {"cautions": ["In cells 2, 4 and 5, Bragg reflections are stronger than in most of our glasses, and such partial order can lower the resistivity.", "In cells 2, 4, 5 and 6, the program found no broadening at which the conductivity is level at 300 K.", "Among the checked alloys that were calculated at 100 to 200 µΩ cm, one constant did as well as this method (22%), so a small difference from another such alloy may not be real."]}}, "thermal_conductivity": {"method": "The electrons' part is from the same Kubo–Greenwood sums, in r²SCAN without spin, by our plane-wave PAW DFT code. The vibrations' part is by the harmonic theory of Allen and Feldman, in r²SCAN without spin, by our plane-wave PAW DFT code. That relaxed the atoms of cells 1 and 2 again, and found the force constants by perturbation theory, at 500 eV and Γ with the levels smeared by 0.2 eV. They were interpolated to 4×4×4 wavevectors, and the theory's delta function was given a standard deviation of 0.47 to 0.48 meV. The structure is frozen at every temperature. Anharmonicity and the long free paths of sound waves are left out.", "known_error": "It failed our check on 17 totals from laboratories, with a root-mean-square error of the logarithm of 44%, against 42% for a guess from one resistivity for all. Without one paper's three Fe–Sn films, whose values are indirect, those are 27 and 39%. By a split made afterwards, the seven non-magnetic ones, all bulk glasses of Zr or Pd, give 9 and 15%, but are too few to judge by. The electrons' part has the resistivity's error. In five non-magnetic glasses the vibrations' part was 0.4 to 0.8 of what the measured total leaves after the Wiedemann–Franz law. Only room temperature was compared.", "cautions": ["Some of these results are doubtful; see the notes after them."], "total_at_300_k_w_per_m_k": 5.16, "electrons_part_at_300_k_w_per_m_k": 4.58, "their_lorenz_number_v2_per_k2": 2.48e-08, "vibrations_part_at_300_k_w_per_m_k": 0.58, "total_by_temperature_w_per_m_k": {"100 K": 1.97, "150 K": 2.79, "200 K": 3.58, "250 K": 4.37, "300 K": 5.16, "400 K": 6.74, "500 K": 8.34, "600 K": 9.95}, "notes_on_the_results": {"cautions": ["In cell 1, some interpolated modes away from Γ are imaginary, and are left out."]}}, "thermopower": {"method": "The same Kubo–Greenwood sums, in r²SCAN without spin, by our plane-wave PAW DFT code.", "known_error": "It isn't converged in the mesh or the broadening, and halving or doubling that flipped its sign in about a third of 270 alloys. In three papers' nine glasses, eight of them based on Ca or Ga, its sign was right, and its root-mean-square error was 4 µV/K, against 6 for guessing zero. It didn't follow their changes with composition.", "at_300_k_microvolt_per_k": 1.7, "its_standard_error_over_the_cells": 0.9, "at_other_broadenings_microvolt_per_k": {"0.05 eV": 1.1, "0.2 eV": 1.5}}, "density_of_states": {"method": "Our sums over the same levels, in r²SCAN without spin, by our plane-wave PAW DFT code, each broadened by exp(−x²/s²) with s = 0.15 eV, and counting both spins.", "known_error": "It wasn't checked against measurements. A measured Sommerfeld coefficient is larger than the bare one, by the electrons' coupling to vibrations and spins.", "at_the_fermi_level_per_ev_and_atom": 1.1, "bare_sommerfeld_coefficient_mj_per_k2_and_mole_of_atoms": 2.7, "by_depth_below_the_fermi_level_per_ev_and_atom": {"0.5 eV": 1.32, "1 eV": 1.34, "1.5 eV": 1.18, "2 eV": 0.98, "2.5 eV": 0.91, "3 eV": 0.5, "3.5 eV": 0.38, "4 eV": 0.31, "4.5 eV": 0.18, "5 eV": 0.08, "5.5 eV": 0.0, "6 eV": 0.0, "6.5 eV": 0.0, "7 eV": 0.0, "7.5 eV": 0.0, "8 eV": 0.17}}, "thermodynamics": {"method": "Our harmonic sums over the modes of cells 1 and 2, in r²SCAN without spin, by our plane-wave PAW DFT code, at constant volume and with no part for electrons or spins.", "known_error": "They weren't checked against measurements. They leave out anharmonicity, expansion, the glass transition and the configurational entropy.", "heat_capacity_j_per_g_k": {"100 K": 0.216, "150 K": 0.262, "200 K": 0.283, "250 K": 0.294, "300 K": 0.3, "400 K": 0.307, "500 K": 0.31, "600 K": 0.312}, "vibrational_entropy_at_300_k_j_per_k_and_mole_of_atoms": 36.9, "zero_point_energy_mev_per_atom": 27.9}, "notes_on_the_results": {"remarks": ["2 of the 6 melts showed Bragg peaks at first, and ended amorphous only when cooled again, faster."]}, "run_times": ["r²SCAN ground state and Kubo–Greenwood sums in our DFT code, 6 runs (100 atoms): 373 to 454 s each on 16 vCPUs (AMD EPYC).", "r²SCAN relaxation, perturbation theory and Allen–Feldman sums in our DFT code, 2 runs (100 atoms): 3,295 to 3,531 s each on 16 vCPUs (AMD EPYC)."]}